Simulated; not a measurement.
{"formula": "Y3CuSiS7", "space_group": "P6_3", "property": "point defect", "of": {"defect": "Cu vacancy"}, "method": {"name": "r²SCAN supercell at one k-point, searched from several starting structures in PBEsol, corrected for its size, and set against HSE06's band edges", "program": "VASP 6.6.1, with our DFT code for the band edges and the permittivity, and pydefect 0.10.1 for the correction"}, "notes": ["Charges from +1 to −1 were calculated, in a supercell of 48 atoms whose images lie 9.9 Å apart. There, at one mean-value k-point, away from Γ, VASP relaxed nine defect structures with PBEsol, and then, with r²SCAN, the best at each charge that the defect held. A relaxation stops, often at its first step in the second functional, once it is predicted to gain under 4 meV more in the first or 8 meV in the second, and that gain is counted. One that runs out of steps may have up to 50 meV left. The size correction (after Kumagai and Oba) uses a static permittivity of 14.5 to 17.0 by axis.", "The remaining notes are on the crystal's structure and ground state.", "r²SCAN puts Cu's and Ag's filled d levels too high, so such a compound's gap is typically 0.6 to 1.1 eV too narrow, and can close."], "caution": "Some of these results are doubtful; see the notes after them.", "values": {"host_band_gap_eV": 2.75, "stable_charges": [1, -1], "further_charges_may_be_stable": true, "transition_levels": [{"charges": "+1/-1", "above_valence_band_eV": 0.24, "below_conduction_band_eV": 2.5}], "formation_energy_with_fermi_level_at_valence_band_top_eV": {"+1": 0.76, "-1": 1.25}, "formation_energy_with_fermi_level_in_mid_gap_eV": -0.12, "growth_for_these_energies": {"favours_the_defect": "most", "chemical_potentials_from_elements_at_0_K_eV": {"Cu": -0.88}, "in_equilibrium_with": ["elemental S", "solid Y₂S₃ (structure by analogy)", "solid Y₄Si₃S₁₂ (structure by analogy)"]}, "opposite_growth": {"chemical_potentials_from_elements_at_0_K_eV": {"Cu": 0.0}, "in_equilibrium_with": ["elemental Cu"], "adds_to_formation_energy_eV": 0.88}}, "structure": {"cell": {"a": 9.887, "c": 5.704}, "sites": [["Y", "6c", 0.1291, 0.3574, 0], ["Cu", "2a", 0, 0, 0.4558], ["Si", "2b", "1/3", "2/3", 0.5892], ["S", "2b", "1/3", "2/3", 0.2209], ["S", "6c", 0.0941, 0.2565, 0.4713], ["S", "6c", 0.1072, 0.5835, 0.7375]], "relaxed_in": "r²SCAN", "starting_structure": "a calculated one from the Materials Project"}, "ground_state": {"method": "r²SCAN", "program": "our DFT code", "energy_above_hull_meV_per_atom": 0, "magnetic_order": "none"}, "notes_on_the_results": {"notes": ["Aligned by the mean electrostatic potential, HSE06's valence-band top lies 0.52 eV below r²SCAN's, and its conduction-band bottom 0.15 eV above r²SCAN's, whose gap is 2.08 eV with the supercell's settings. Unless it is said below, a deep level stays put while those edges move, so its depth changes by that edge's shift.", "The level (+1/−1) takes more than one electron at once, but there the charge 0 lies 0.02 eV higher with its hole self-trapped (and its self-interaction taken out), so near that a negative U isn't shown.", "At a charge of −1, its 3 nearest S (at first 2.22 Å away) move by under 0.05 Å on average. At a charge of +1, its 3 nearest S (at first 2.22 Å away) move by up to 0.2 Å outwards and 0.8 Å inwards, and two S have formed a bond of 2.11 Å.", "The following capture's numbers are only for information, and aren't settled, since one of its two states is never stable. At a charge of 0 the defect can capture an electron from the conduction-band bottom, which frees 2.52 eV. The atoms then move, by 2.0 amu^½ Å in mass-weighted distance, and give 0.32 eV to phonons, so the emission peaks at 2.20 eV. Of that relaxation, 0.15 eV is the correction for the cell's size, mostly for the ions' polarisation beyond it. The motion and its forces are only those within the cell. By the forces that set off that motion, the phonons' mean energy is 26 meV, and so the Huang–Rhys factor is 12. That makes the band 0.22 eV wide at half its height in the cold, and 0.32 eV at 300 K. The two states' parabolas cross 3.8 eV up, which is the classical barrier to capture without light. Any error in HSE06's gap passes into these energies. This capture is at the level (0/−1), 0.23 eV above the valence-band top and 2.52 eV below the conduction-band bottom. That isn't among the levels above, since the state at a charge of 0 misses being stable by 0.02 eV where it comes nearest. In that state the hole traps itself. 35% of its orbital is on one S, with 18% in all on two more S and 6% on one Cu nearby. The first S's 4 bonds to Y, of 2.71 to 3.09 Å, lengthen by between 0.05 and 0.14 Å.", "With the Fermi level at the valence-band top, Si on Cu's site and a distant vacancy of Si together cost 0.7 eV less, so there this vacancy may turn into such a pair.", "With the Fermi level at the valence-band top, the formation energy is 1.02 eV at a charge of 0. By these runs that charge is never stable.", "With the Fermi level less than 1.50 eV below the conduction-band bottom its energy is below zero, so it would form until it had pushed the Fermi level back.", "The level (+1/−1) lies inside r²SCAN's own valence band, and would leave the gap if it moved with that edge to HSE06's. HSE06 often makes so wide a gap too narrow, by a few tenths of an eV or, in the widest, by over 2 eV, so levels may lie further from one edge or both than is given, and one just inside the true gap may be missed. The edges' error also passes into the formation energies of charged states, and of those with a shallow or localised carrier."], "on_the_method": {"known_error": "This sort of defect wasn't checked systematically, but donors' levels deeper than 0.1 eV were 0.4 eV from measured ones on average, and anion vacancies' 0.6 eV; formation energies were 0.5 eV off for Schottky and Frenkel pairs, nearly all in halides, and a like calculation of neutral oxygen vacancies was 0.8 eV off."}}, "run_times": {"this_property": ["Our DFT code, r²SCAN single point (24 atoms, 36 k-points): 24 s on 4 vCPUs (Intel Xeon).", "Our DFT code, HSE06 single point with band energies (24 atoms, 36 k-points, bands at 2 k-points): 3.7 min on 16 vCPUs (Intel Xeon).", "Our DFT code, r²SCAN single point with band energies (24 atoms, 45 k-points, bands at 4 k-points): 35 s on 4 vCPUs (Intel Xeon).", "Our DFT code, r²SCAN DFPT Γ-point phonons, permittivity and Born charges with their ground state (24 atoms, 45 k-points, further k-points of its own for the field's response): 1.9 min on 16 vCPUs (AMD EPYC).", "pydefect, finite-size charge corrections, 15 runs: 2 to 5 s each on 4 vCPUs (AMD EPYC), summing to 52 s.", "Its runs, timed or not, include those on the perfect crystal, and any on an element, but not those behind its hull of competing phases."]}}